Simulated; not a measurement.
{"material": "amorphous SiO₂/largely crystalline HfO₂ with an oxide layer of 75% Eu and 25% Pr", "family": "dipole layers between amorphous silica and largely crystalline hafnia", "design": {"dopant": "Eu", "codopant": "Pr", "share": 25}, "added_cations_1e14_per_cm2": {"Eu": 5.44, "Pr": 1.81}, "method": "Learned potentials made this structure. NEP89 quenched the two films, and PET-MAD relaxed them, and then, with every mass set to 25 u, melted the middle of the stack at 5000 K, held it at 3200 K for 4.5 ps, cooled it to 1400 K in 9 ps and then to 100 K, and relaxed it. r²SCAN in VASP at 420 eV (PAW, Γ point, dipole correction) then relaxed it for up to 12 steps, towards 0.12 eV/Å. Atoms tagged 0 stayed where the potentials put them, and those tagged 2 moved as one body. A threshold shift is the vacuum step of a blank, which is the same stack with a layer of HfO₂, less this stack's. The learned potential is poor for open 4f shells, so it melted Y in place of Eu, and only the DFT relaxation tells the two apart. There Eu is trivalent, with its 4f electrons held in the core, so their levels are left out of the gap. The learned potential is poor for open 4f shells, so it melted La in place of Pr, and only the DFT relaxation tells the two apart. There Pr is trivalent, with its 4f electrons held in the core, so their levels are left out of the gap. Our DFT code has no PAW file of Eu, Gd or Yb with 4f in the core, so VASP calculated these cells. The undoped ones are our DFT code's.", "check_against_measurements": "This method missed its check: for six elements, differences between mean shifts were 0.32 V off, where 0.25 was allowed and predicting no change gives 0.44. That supports a large change's direction, and not its size. The other quantities are unchecked. No measured shift was compared for Eu. No measured shift was compared for Pr.", "limits": "There is no silicon channel, gate metal or fixed charge, and the layer was put at the interface by hand. The potentials have no explicit long-range electrostatics. PET-MAD's energies favour large dipoles more than r²SCAN's do, so it probably exaggerates differences between layers. The slab's free faces can set its gap. The melt's height is fixed by an assumed volume for each oxide, which the added thickness mostly repeats.", "note": "This is one small glass. Its step scatters from glass to glass by 0.6 to 1.2 V, depending on the layer, so only the mean of many is a prediction. A state's shares are of its weight inside VASP's PAW spheres, and another division would give other shares.", "caution": "Some of these results are doubtful; see the notes after them.", "zero_of_the_shifts": "The blank only adds HfO₂ to HfO₂, which should shift nothing, yet its vacuum step lies 0.26 ± 0.05 V from that of the stack with no layer, for an unknown cause. So the zero of these shifts is unsure by about that much, and those from the blank were mostly more negative than the measured ones.", "threshold_shift_of_all_cells_V": {"mean": -0.383, "standard_error": 0.066, "cells": 128, "mean_from_the_stack_with_no_layer": -0.118}, "r2SCAN": {"vacuum_step_hafnia_less_silica_eV": -1.27, "slab_gap_eV": 4.029, "highest_filled_state_shares": {"O": 0.93, "Si": 0.0, "Hf": 0.03, "Pr": 0.01, "Eu": 0.04}, "lowest_empty_state_shares": {"O": 0.14, "Si": 0.0, "Hf": 0.86, "Pr": 0.0, "Eu": 0.0}, "threshold_shift_V": 0.304, "largest_force_left_eV_per_angstrom": 0.114, "dopants": {"Eu": {"effective_coordination_number": 5.57, "oxygen_bond_angstrom": 2.315, "share_of_its_oxygens_on_Si": 0.33, "share_of_its_oxygens_on_Hf": 0.63}, "Pr": {"effective_coordination_number": 5.55, "oxygen_bond_angstrom": 2.45, "share_of_its_oxygens_on_Si": 0.62, "share_of_its_oxygens_on_Hf": 0.23}}, "Si_O_Si_bridges": 43, "oxygens_on_one_Si": 10, "O_O_bonds": 0}, "HSE06_on_that_structure": {"slab_gap_eV": 5.128}, "structure_from_the_learned_potentials": {"cell_angstrom": [10.5, 10.5, 29.0], "elements": "O Si Si Si O O O Si O O O O O O O Si O O Si Si O O Si O O Si O O Si O Si O Si O Si O O O Si O O O O O Si Si O O O Si O O O O Si O O Si O O O O O Si O Si O Si Si Si O O O O Hf O O O Hf Hf O Hf O Hf Hf O O Hf O O O O Hf O O O O Hf Hf O O O Hf O O Hf O O O O Hf O Hf Hf O O Hf Hf Hf O O O O O O O O O Hf O O Hf Hf Hf Hf O O O O Hf O O O O O O O O Pr O O Eu Eu Eu O O O Eu O Eu Pr O O Eu", "tags": "00010101100101010011101101110001011110000001000010010101011110101100010112121211111222221212111212222222112122211212121121221211112122121122211111111111111111111111", "positions_angstrom": [[7.743, 0.365, 5.445], [9.655, 6.299, 8.064], [7.18, 1.645, 6.32], [8.495, 6.673, 11.071], [1.966, 5.513, 5.647], [2.723, 3.846, 9.619], [10.245, 7.582, 7.279], [2.636, 9.565, 10.19], [1.621, 0.219, 10.771], [6.762, 8.245, 5.251], [7.498, 1.3, 7.898], [9.817, 10.05, 9.737], [8.402, 5.485, 7.413], [4.919, 1.714, 12.237], [0.429, 5.288, 7.986], [6.347, 1.436, 13.028], [3.124, 0.401, 6.672], [3.268, 7.054, 7.41], [2.837, 7.106, 12.049], [3.055, 4.21, 11.178], [6.924, 6.118, 11.18], [9.973, 4.476, 5.694], [5.306, 6.022, 11.024], [4.543, 7.059, 12.108], [5.882, 6.712, 7.238], [7.6, 5.372, 15.492], [8.255, 8.272, 11.312], [7.253, 10.204, 10.014], [1.796, 0.036, 7.542], [5.55, 1.588, 6.121], [4.544, 6.226, 7.996], [2.39, 8.154, 10.901], [3.195, 3.532, 8.088], [9.176, 6.549, 9.6], [9.197, 1.635, 12.235], [8.758, 0.567, 16.302], [2.511, 3.184, 12.26], [1.057, 1.199, 8.436], [6.973, 10.341, 8.447], [4.412, 6.795, 5.111], [4.245, 4.676, 7.614], [9.366, 8.758, 5.26], [4.045, 2.17, 8.197], [4.688, 4.549, 11.271], [7.913, 9.271, 5.84], [8.308, 4.665, 6.016], [7.144, 5.593, 5.212], [2.264, 9.379, 8.587], [2.354, 5.659, 11.525], [2.872, 6.86, 5.832], [5.365, 10.351, 8.089], [4.809, 6.514, 9.558], [7.734, 9.245, 7.489], [4.144, 10.09, 10.604], [6.051, 6.814, 5.626], [7.614, 2.078, 12.219], [7.751, 3.126, 5.99], [8.611, 9.743, 10.795], [9.914, 2.157, 13.575], [3.268, 10.189, 13.033], [2.114, 7.434, 13.46], [1.903, 3.441, 7.076], [9.381, 6.224, 12.317], [0.908, 4.65, 6.553], [10.078, 1.916, 10.837], [4.493, 0.12, 12.108], [0.64, 10.018, 6.57], [0.274, 8.526, 6.079], [4.538, 0.976, 7.239], [0.376, 0.811, 9.907], [1.712, 7.989, 5.442], [8.998, 0.002, 12.176], [1.092, 5.558, 18.132], [2.187, 5.768, 22.067], [10.052, 2.338, 19.764], [10.16, 2.272, 21.861], [7.246, 4.019, 16.367], [2.188, 9.268, 22.07], [4.743, 2.254, 19.701], [4.696, 5.616, 19.727], [3.649, 6.557, 18.182], [10.081, 5.652, 19.705], [3.498, 1.946, 17.994], [3.654, 9.267, 23.468], [6.318, 0.524, 22.366], [7.433, 2.275, 22.068], [4.905, 5.773, 21.884], [6.318, 7.522, 22.366], [0.926, 10.398, 15.106], [4.948, 0.521, 23.84], [3.274, 9.16, 18.48], [7.764, 4.024, 23.884], [9.969, 9.211, 19.724], [3.706, 4.141, 16.337], [0.784, 3.994, 20.249], [7.43, 9.274, 22.071], [3.586, 0.585, 20.134], [3.653, 2.266, 23.468], [8.91, 2.272, 23.448], [10.202, 7.522, 23.815], [7.762, 0.525, 23.883], [10.159, 5.771, 21.861], [3.652, 5.767, 23.466], [4.905, 9.272, 21.885], [8.807, 9.113, 17.937], [2.186, 0.482, 18.702], [2.505, 7.516, 23.884], [8.791, 3.964, 20.101], [2.506, 4.017, 23.884], [4.949, 7.518, 23.841], [1.074, 0.517, 22.349], [9.142, 5.116, 15.058], [1.896, 7.541, 18.1], [1.073, 4.017, 22.346], [6.098, 0.594, 20.241], [2.505, 0.517, 23.889], [7.457, 3.996, 18.555], [8.91, 5.771, 23.448], [2.098, 3.768, 17.615], [6.186, 2.147, 18.128], [10.204, 4.019, 23.817], [0.765, 9.513, 18.074], [10.201, 0.522, 23.816], [4.949, 4.021, 23.842], [6.042, 3.966, 20.2], [4.906, 2.274, 21.885], [8.793, 2.489, 18.027], [3.522, 0.867, 15.442], [4.932, 9.468, 19.719], [5.735, 7.555, 20.12], [2.188, 2.266, 22.07], [10.074, 9.459, 16.149], [1.073, 7.518, 22.346], [8.909, 9.272, 23.448], [7.714, 0.502, 18.097], [7.432, 5.772, 22.069], [3.543, 4.016, 19.437], [8.927, 7.488, 20.001], [7.763, 7.522, 23.883], [6.318, 4.023, 22.367], [10.158, 9.272, 21.861], [8.702, 5.586, 18.217], [0.854, 0.463, 20.256], [6.418, 5.591, 14.372], [9.207, 8.258, 14.799], [6.005, 5.541, 18.228], [0.969, 7.548, 19.988], [6.022, 10.218, 12.789], [6.674, 7.952, 13.997], [0.986, 2.155, 18.323], [6.233, 9.538, 18.165], [2.882, 9.212, 14.933], [10.494, 6.665, 14.125], [9.335, 2.785, 15.734], [8.871, 0.5, 19.725], [0.988, 3.288, 15.946], [7.224, 6.816, 16.245], [4.881, 6.046, 16.286], [6.407, 1.805, 14.57], [4.942, 2.252, 16.184], [1.929, 1.89, 14.005], [1.277, 7.81, 16.183], [4.749, 7.952, 15.202], [7.402, 7.454, 18.405]]}, "structure_after_r2SCAN": {"cell_angstrom": [10.5, 10.5, 29.0], "elements": "O Si Si Si O O O Si O O O O O O O Si O O Si Si O O Si O O Si O O Si O Si O Si O Si O O O Si O O O O O Si Si O O O Si O O O O Si O O Si O O O O O Si O Si O Si Si Si O O O O Hf O O O Hf Hf O Hf O Hf Hf O O Hf O O O O Hf O O O O Hf Hf O O O Hf O O Hf O O O O Hf O Hf Hf O O Hf Hf Hf O O O O O O O O O Hf O O Hf Hf Hf Hf O O O O Hf O O O O O O O O Pr O O Eu Eu Eu O O O Eu O Eu Pr O O Eu", "tags": "00010101100101010011101101110001011110000001000010010101011110101100010112121211111222221212111212222222112122211212121121221211112122121122211111111111111111111111", "positions_angstrom": [[7.743, 0.365, 5.445], [9.655, 6.299, 8.064], [7.18, 1.645, 6.32], [8.524, 6.634, 11.032], [1.966, 5.513, 5.647], [2.713, 3.853, 9.598], [10.245, 7.582, 7.279], [2.64, 9.528, 10.177], [1.608, 0.166, 10.768], [6.762, 8.245, 5.251], [7.498, 1.3, 7.898], [9.838, 9.98, 9.693], [8.402, 5.485, 7.413], [4.993, 1.69, 12.032], [0.429, 5.288, 7.986], [6.424, 1.406, 12.796], [3.124, 0.401, 6.672], [3.268, 7.054, 7.41], [2.915, 7.066, 12.0], [3.108, 4.168, 11.145], [6.961, 6.096, 11.11], [9.973, 4.476, 5.694], [5.35, 5.975, 10.982], [4.61, 7.027, 12.052], [5.882, 6.712, 7.238], [7.569, 5.269, 15.157], [8.283, 8.234, 11.339], [7.269, 10.152, 10.003], [1.796, 0.036, 7.542], [5.55, 1.588, 6.121], [4.544, 6.226, 7.996], [2.42, 8.102, 10.862], [3.195, 3.532, 8.088], [9.185, 6.604, 9.564], [9.22, 1.631, 12.067], [8.692, 0.471, 16.04], [2.6, 3.104, 12.193], [1.057, 1.199, 8.436], [6.973, 10.341, 8.447], [4.412, 6.795, 5.111], [4.245, 4.676, 7.614], [9.366, 8.758, 5.26], [4.045, 2.17, 8.197], [4.742, 4.5, 11.209], [7.913, 9.271, 5.84], [8.308, 4.665, 6.016], [7.144, 5.593, 5.212], [2.264, 9.379, 8.587], [2.417, 5.612, 11.522], [2.872, 6.86, 5.832], [5.365, 10.351, 8.089], [4.818, 6.509, 9.546], [7.734, 9.245, 7.489], [4.161, 10.05, 10.496], [6.051, 6.814, 5.626], [7.656, 2.08, 11.96], [7.751, 3.126, 5.99], [8.636, 9.689, 10.76], [9.967, 2.137, 13.382], [3.309, 10.204, 12.91], [2.238, 7.398, 13.418], [1.903, 3.441, 7.076], [9.441, 6.125, 12.21], [0.908, 4.65, 6.553], [10.09, 1.91, 10.694], [4.534, 0.106, 11.978], [0.64, 10.018, 6.57], [0.274, 8.526, 6.079], [4.538, 0.976, 7.239], [0.387, 0.754, 9.865], [1.712, 7.989, 5.442], [9.036, -0.005, 12.108], [1.105, 5.512, 17.838], [2.215, 5.686, 21.698], [10.048, 2.252, 19.426], [10.188, 2.19, 21.491], [7.162, 3.961, 16.083], [2.216, 9.186, 21.7], [4.732, 2.201, 19.38], [4.705, 5.56, 19.396], [3.65, 6.529, 17.929], [10.092, 5.555, 19.356], [3.458, 1.955, 17.724], [3.682, 9.185, 23.098], [6.346, 0.442, 21.996], [7.462, 2.193, 21.698], [4.934, 5.691, 21.514], [6.346, 7.44, 21.996], [0.902, 10.389, 14.953], [4.977, 0.439, 23.47], [3.291, 9.132, 18.035], [7.792, 3.942, 23.515], [9.998, 9.153, 19.404], [3.644, 4.118, 16.06], [0.817, 3.888, 19.871], [7.459, 9.192, 21.701], [3.614, 0.494, 19.754], [3.682, 2.184, 23.098], [8.939, 2.19, 23.079], [10.231, 7.44, 23.445], [7.79, 0.443, 23.514], [10.187, 5.689, 21.491], [3.681, 5.685, 23.096], [4.934, 9.19, 21.515], [8.81, 9.085, 17.671], [2.195, 0.428, 18.338], [2.534, 7.434, 23.514], [8.815, 3.898, 19.778], [2.534, 3.935, 23.514], [4.977, 7.436, 23.471], [1.102, 0.435, 21.979], [9.113, 4.98, 14.796], [1.892, 7.476, 17.83], [1.102, 3.935, 21.976], [6.128, 0.495, 19.876], [2.533, 0.435, 23.519], [7.447, 3.929, 18.258], [8.939, 5.689, 23.078], [2.096, 3.691, 17.349], [6.17, 2.101, 17.858], [10.232, 3.937, 23.447], [0.771, 9.438, 17.778], [10.229, 0.44, 23.446], [4.977, 3.939, 23.472], [6.059, 3.897, 19.873], [4.935, 2.192, 21.515], [8.734, 2.387, 17.77], [3.521, 0.862, 15.294], [4.928, 9.4, 19.345], [5.741, 7.495, 19.779], [2.216, 2.184, 21.7], [10.04, 9.414, 15.908], [1.101, 7.436, 21.976], [8.938, 9.19, 23.078], [7.689, 0.433, 17.846], [7.461, 5.69, 21.699], [3.568, 3.968, 19.141], [9.014, 7.387, 19.642], [7.792, 7.44, 23.513], [6.346, 3.941, 21.997], [10.187, 9.19, 21.491], [8.727, 5.465, 17.871], [0.896, 0.391, 19.906], [6.408, 5.506, 14.03], [9.21, 8.208, 14.562], [5.999, 5.457, 17.905], [1.036, 7.51, 19.701], [6.07, 10.188, 12.62], [6.796, 7.929, 13.746], [0.938, 2.05, 17.958], [6.212, 9.486, 17.808], [2.968, 9.198, 14.862], [10.594, 6.55, 14.044], [9.308, 2.707, 15.494], [8.9, 0.423, 19.436], [1.017, 3.27, 15.67], [7.261, 6.725, 15.897], [4.869, 6.01, 15.935], [6.556, 1.769, 14.332], [5.007, 2.295, 15.883], [1.888, 1.806, 13.871], [1.209, 7.722, 15.952], [4.867, 7.993, 14.971], [7.413, 7.378, 18.072]]}, "notes_on_the_results": {"known_limit": "Where our DFT code holds a lanthanide's 4f shell in the core, it uses pslibrary's PAW files with an added f projector. That projector was set by agreement with VASP, so a repeat in VASP isn't wholly independent. "}, "run_times": ["melt and quench of 2 cells with the learned potential PET-MAD, 64 runs (164 atoms): 2,054 to 5,279 s each on 4 vCPUs (AMD EPYC, Intel Xeon).", "r²SCAN relaxation in VASP, 128 runs (164 atoms): 1,186 to 5,922 s each on 16 vCPUs (AMD EPYC, Intel Xeon).", "HSE06 single point in VASP, 4 runs (164 atoms): 1,214 to 2,394 s each on 16 vCPUs (AMD EPYC)."]}